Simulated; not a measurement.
{"material": "amorphous Ge₄₀Te₃₂Se₂₈", "family": "infrared chalcogenide glasses", "design": {"base": "Se", "second": "Te", "second_percent": 32, "third": "Ge", "third_percent": 40, "fourth": null, "fourth_percent": 0}, "nominal_atomic_percent": {"Ge": 40.0, "Se": 28.0, "Te": 32.0}, "method": "One cell of this glass, which learned potentials quenched from the melt and DFT then relaxed. One cell's values scatter about the glass's. The melts were cooled under a load, which was chosen to bring six trial glasses near their measured densities. So fast a quench leaves more disorder than a real glass has, and the composition may really crystallise or unmix. VASP then calculated the cells in r²SCAN+rVV10 at one k-point, without spin. A cell counts as relaxed if no force is over 0.15 eV/Å. A learned potential proposes how the ions follow a strain or a field, and directions in which it slides are pinned. That can leave one cell's modulus a fifth too high. The moduli are Voigt's averages, an upper bound. Neighbours are counted within 0.4 Å of the sum of their covalent radii but not across four-membered rings, and their means are over the atoms. The mean bond length averages each kind of bond's median. The formation energy is from the elements' crystals and molecules, whose runs had their own cutoff and k-meshes, with no correction. The electrons' responses are plain r²SCAN's. The spectrum is of independent electrons on a finer mesh, with the empty bands raised by HSE06's shift. Tauc's line is fitted where α is 100,000 to 400,000 per cm. The index is at 1550 nm, from that spectrum alone. The index leaves out the defects' absorption, below the Tauc gap or under 0.25 eV in r²SCAN. A nearly gapless cell's index can be a fifth from the others'.", "check_against_measurements": {"summary": "Against measurements on chalcogenide films and glasses, this method's mean error, and its root-mean-square error in a change, were: density 3% low and 4% (32 cases, and 1 with no value); Young's modulus 14% low and 20% (32 cases); index 7% high and 11% (18 cases); dielectric constant κ 4% high and 24% (8 cases, and 2 with no value); Tauc gap 22% low and 29% (27 cases). Over amorphous materials of all sorts, they were 1% high and 2% for 50 bond lengths, and 1% high and 13% for 53 coordination numbers. Between like materials the Tauc gap did no better than predicting no change. There were too few cases to judge dielectric constant κ. No formation energy or thermal conductivity was compared.", "properties": {"density": {"bar": "met", "least_change_taken_as_resolved": "10%"}, "Young's modulus": {"bar": "missed, with an error in a change of 20%, against a bar of 13% and 44% for predicting no change", "least_change_taken_as_resolved": "22%"}, "refractive index": {"bar": "missed, with an error in a change of 11%, against a bar of 3.5% and 22% for predicting no change", "least_change_taken_as_resolved": "13%"}, "mean bond length": {"bar": "missed, with an error in a change of 2.7% among films, against a bar of 2% and 22% for predicting no change", "least_change_taken_as_resolved": "4%"}, "mean coordination number": {"bar": "missed, with an error in a change of 13% (15% among films), against a bar of 10% and 69% for predicting no change", "least_change_taken_as_resolved": "17%"}}, "failed": {"Tauc gap, between like materials": "an error in a change of 29%, against a bar of 9% and 24% for predicting no change"}}, "atoms_in_the_cell": {"Ge": 40, "Se": 28, "Te": 32}, "density_g_per_cm3": 4.977, "youngs_modulus_gpa": 22.213, "mean_coordination": 2.8, "mean_bond_length_angstrom": 2.545, "formation_energy_ev_per_atom": -0.047, "bulk_modulus_gpa": 16.524, "shear_modulus_gpa": 8.704, "failures": [], "structure_from_the_learned_potential": {"cubic_cell_side_angstrom": 14.512, "positions_angstrom": {"Ge": [[0.633, 9.126, 1.782], [1.596, 12.384, 4.208], [10.497, 11.551, 1.637], [9.703, 11.792, 5.441], [12.39, 10.151, 9.795], [5.92, 9.319, 0.493], [8.195, 1.243, 7.383], [14.357, 12.721, 2.126], [6.569, 14.326, 12.033], [3.838, 11.105, 7.378], [4.664, 7.177, 6.674], [13.11, 2.985, 9.359], [3.654, 4.989, 11.745], [11.028, 13.532, 8.292], [12.527, 4.446, 2.531], [3.406, 7.324, 0.231], [12.304, 11.426, 13.142], [8.104, 11.376, 2.228], [5.309, 11.098, 11.572], [12.884, 13.484, 0.09], [9.201, 3.611, 3.914], [13.185, 6.593, 8.665], [3.666, 0.336, 5.877], [12.093, 2.545, 12.824], [6.504, 8.807, 8.967], [3.304, 4.37, 5.172], [12.426, 11.513, 3.15], [0.088, 4.277, 10.76], [14.144, 13.354, 10.45], [6.28, 6.534, 12.505], [2.012, 1.28, 9.381], [10.824, 9.291, 7.581], [8.096, 5.645, 6.711], [5.997, 2.932, 10.142], [9.466, 4.796, 0.267], [4.073, 0.138, 3.19], [6.715, 12.703, 0.552], [1.405, 3.009, 2.637], [4.508, 0.534, 13.418], [0.894, 7.412, 12.725]], "Se": [[9.896, 5.526, 5.174], [5.733, 6.784, 0.45], [2.487, 6.667, 5.959], [3.847, 12.268, 3.283], [12.995, 8.189, 6.982], [9.108, 12.222, 7.716], [14.3, 1.188, 8.393], [8.266, 13.276, 13.377], [11.233, 6.025, 1.328], [13.688, 0.747, 13.212], [11.683, 12.997, 4.853], [14.152, 7.576, 0.338], [11.288, 2.596, 3.383], [2.92, 8.888, 13.067], [5.236, 6.658, 8.9], [10.078, 9.488, 5.216], [2.276, 5.401, 13.836], [7.685, 9.08, 2.192], [10.757, 13.865, 1.055], [0.921, 11.192, 0.651], [1.373, 14.357, 5.636], [7.714, 12.459, 4.303], [14.17, 3.506, 1.089], [4.943, 13.206, 7.092], [6.297, 12.752, 10.242], [3.344, 4.331, 2.646], [11.199, 2.326, 10.597], [7.791, 1.379, 10.734]], "Te": [[7.547, 1.904, 4.851], [12.059, 7.558, 10.804], [6.044, 0.626, 1.297], [7.598, 4.307, 1.973], [3.529, 10.065, 9.885], [14.363, 10.766, 11.688], [6.117, 5.851, 5.012], [8.922, 7.46, 8.43], [5.727, 9.565, 6.312], [12.077, 4.489, 7.604], [1.683, 10.446, 6.071], [0.472, 3.294, 5.094], [10.841, 13.96, 10.845], [9.936, 2.314, 14.194], [1.923, 2.697, 11.689], [1.946, 0.655, 1.696], [8.951, 6.35, 12.773], [1.187, 6.003, 9.223], [8.209, 3.747, 8.532], [13.89, 5.737, 4.327], [11.172, 9.614, 0.088], [3.708, 2.329, 7.682], [10.368, 11.218, 11.256], [2.909, 8.168, 2.616], [13.247, 12.124, 8.037], [2.372, 13.386, 10.111], [7.138, 9.432, 12.44], [4.343, 12.226, 13.838], [13.505, 9.232, 3.817], [12.952, 5.112, 12.606], [5.699, 3.639, 12.837], [10.908, 1.192, 6.938]]}}, "structure_relaxed_by_dft": {"cubic_cell_side_angstrom": 14.532, "positions_angstrom": {"Ge": [[0.643, 9.117, 1.937], [1.591, 12.541, 4.1], [10.534, 11.551, 1.445], [9.724, 11.828, 5.431], [12.761, 10.155, 9.638], [6.133, 9.31, 0.476], [8.129, 1.248, 7.433], [14.391, 12.734, 2.075], [6.584, 14.121, 11.948], [3.86, 11.234, 7.052], [4.518, 7.155, 6.778], [13.336, 3.078, 9.448], [3.635, 4.966, 11.88], [11.144, 13.638, 8.28], [12.393, 4.449, 2.461], [3.41, 7.347, 0.338], [12.57, 11.371, 13.076], [8.167, 11.305, 2.155], [5.171, 11.01, 11.335], [12.97, 13.461, 0.003], [9.095, 3.594, 3.9], [13.251, 6.727, 8.914], [3.969, 0.669, 5.635], [12.13, 2.469, 12.864], [6.505, 8.988, 8.823], [2.838, 4.229, 5.696], [12.368, 11.638, 3.094], [0.054, 4.394, 11.042], [14.335, 13.512, 10.324], [6.145, 6.671, 12.422], [2.3, 1.558, 9.728], [10.941, 9.355, 7.584], [7.947, 5.625, 6.841], [6.29, 2.825, 10.304], [9.337, 4.769, 0.17], [4.009, 0.063, 3.028], [6.486, 12.396, 0.438], [1.201, 2.938, 2.882], [4.474, 0.365, 13.211], [0.811, 7.196, 12.99]], "Se": [[9.759, 5.419, 5.309], [5.744, 6.818, 0.417], [2.289, 6.718, 6.186], [3.681, 12.194, 2.972], [13.18, 8.244, 7.114], [9.174, 12.328, 7.698], [0.304, 1.592, 8.355], [8.127, 12.912, 13.343], [11.069, 6.022, 1.274], [13.808, 0.73, 13.233], [11.583, 13.155, 4.754], [14.227, 7.408, 0.659], [11.181, 2.594, 3.332], [2.822, 8.772, 13.126], [5.281, 6.805, 9.002], [10.167, 9.525, 5.214], [2.41, 5.292, 14.114], [7.878, 8.963, 2.1], [10.781, 13.86, 0.796], [0.813, 11.1, 0.626], [1.617, 0.014, 5.457], [7.701, 12.345, 4.241], [14.13, 3.458, 1.171], [5.065, 13.239, 6.746], [6.305, 12.655, 10.09], [3.206, 4.163, 3.19], [11.416, 2.201, 10.561], [7.932, 1.133, 10.717]], "Te": [[7.438, 1.937, 4.906], [12.05, 7.766, 10.964], [5.95, 0.388, 1.118], [7.514, 4.291, 1.935], [3.381, 10.189, 9.549], [0.164, 10.998, 11.579], [5.833, 5.511, 5.284], [8.902, 7.544, 8.408], [5.626, 9.452, 6.096], [12.128, 4.632, 7.82], [1.572, 10.574, 5.882], [0.039, 3.368, 5.266], [10.925, 13.859, 10.881], [9.883, 2.292, 14.142], [1.841, 2.766, 12.048], [1.848, 0.736, 1.595], [8.827, 6.324, 12.684], [1.228, 6.103, 9.511], [8.292, 3.766, 8.733], [13.707, 5.789, 4.249], [11.401, 9.56, 0.023], [4.295, 2.851, 8.569], [10.635, 11.092, 11.227], [2.992, 8.227, 2.724], [13.457, 12.547, 7.835], [2.584, 13.558, 10.03], [7.064, 9.332, 12.176], [4.101, 12.144, 13.545], [13.422, 9.388, 3.882], [12.794, 5.041, 12.806], [5.752, 3.508, 12.764], [10.811, 1.299, 6.973]]}}, "run_times": ["melt and quench on a learned NEP in LAMMPS, and an anneal on PET-MAD-S 1.6, 6 runs (100 atoms): 1,014 to 1,244 s each on 4 vCPUs (AMD EPYC).", "r²SCAN+rVV10 relaxation in VASP, 6 runs (100 atoms): 496 to 3,109 s each on 16 vCPUs (AMD EPYC).", "r²SCAN response to a field in VASP, 4 runs (100 atoms): 1,498 to 3,150 s each on 16 vCPUs (AMD EPYC, Intel Xeon).", "r²SCAN+rVV10 force constants in VASP, 4 runs (100 atoms): 447 to 758 s each on 16 vCPUs (AMD EPYC, Intel Xeon).", "r²SCAN+rVV10 elastic constants in VASP, 6 runs (100 atoms): 700 to 1,336 s each on 16 vCPUs (AMD EPYC, Intel Xeon).", "HSE06 levels in VASP, 4 runs (100 atoms): 211 to 247 s each on 16 vCPUs (AMD EPYC).", "r²SCAN optical spectrum in VASP, 4 runs (100 atoms): 499 to 763 s each on 16 vCPUs (AMD EPYC, Intel Xeon)."]}